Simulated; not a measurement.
{"formula": "MnCl2", "space_group": "R-3m", "property": "relaxed structure and ground state", "method": {"name": "revPBE+D3", "program": "dft", "in_general": "The crystal is relaxed with density functional theory in a plane-wave PAW code, using revPBE+D3, with spin. That is revPBE, a GGA functional, with the D3(BJ) correction for dispersion forces. DFT starts from a learned potential's guess (PET-MAD or PET-OMat) where that lies near the starting structure, and from the starting structure too where the guess goes far. A few collinear magnetic orders are tried wherever a moment survives, and the relaxation keeps the starting symmetry unless such an order lowers it. All this is at 0 K, for perfectly ordered crystals, without zero-point energy, spin–orbit coupling or a Hubbard U."}, "caution": "Some of these results are doubtful; see the notes after them.", "values": {"volume_Å3_per_atom": 21.86, "density_g_per_cm3": 3.19, "formation_energy_eV_per_atom": -1.32, "band_gap_eV": 2.17, "least_direct_gap_eV": 2.17, "magnetic_order": "antiferromagnetic", "net_spin_moment_μB_per_formula_unit": 0.0, "largest_atomic_spin_moment_μB": 4.34}, "structure": {"cell": {"a": 3.632, "c": 17.217}, "sites": [["Mn", "3a", 0, 0, 0], ["Cl", "6c", 0, 0, 0.2517]], "relaxed_in": "revPBE+D3", "starting_structure": "a calculated one from the Alexandria database", "before_relaxation": {"space_group": "R-3m", "cell": {"a": 3.71, "c": 19.604}, "sites": [["Mn", "3a", 0, 0, 0], ["Cl", "6c", 0, 0, 0.263]]}}, "notes_on_the_results": {"notes": ["Relaxed MnCl₂: space group R-3m, 3 atoms in the primitive cell, 21.86 Å³ per atom, 3.19 g/cm³", "Neighbours: Mn has 6 Cl at 2.52 Å [MnCl₆ octahedron]. Cl has 3 Mn at 2.52 Å. The shortest Mn–Mn distance is 3.63 Å.", "The strongest bonds, judged by their lengths, form layers, and the shortest contact between those is Cl–Cl at 3.60 Å.", "Formation energy: −1.320 eV per atom, from antiferromagnetic γ-Mn (space group I4/mmm, not its usual form) and Cl₂ molecules.", "D3's coefficients for Mn aren't steady in this crystal. As its lengths go from 85% to 102%, their change moves D3's energy by 192 meV per atom, by the program s-dftd3. In our tests of HSE06+D3, crystals in which it moved by over 8 meV per atom typically came out 2% larger in volume than in r²SCAN+rVV10, and others 3% smaller. So this cell and its energy may be false.", "Magnetism: antiferromagnetic, with no net moment. Spins are opposed in 2/3 of the Mn–Mn pairs at 3.63 Å. The spins form (110) layers 1.8 Å apart, two up and two down. The moments within atomic spheres, whose radii are about 0.4 of each atom's shortest bond and so grow with it, are Mn ±4.34, Cl ±0.03 μB.", "This is the lowest state found from ten collinear starts. On the structure relaxed from parallel spins, rougher runs with fewer k-points give the states these energies in meV per Mn, by the share of Mn–Mn pairs that are opposed: this order (2/3 at 3.65 Å, 1/3 at 6.10 Å and 1/3 at 6.33 Å), −20; 2/3 at 3.65 Å, 2/3 at 6.10 Å and 1/3 at 6.33 Å, −19.5; 2/3 at 3.65 Å, 1/3 at 6.10 Å and 2/3 at 6.33 Å, −19.0; 2/3 at 3.65 Å, 2/3 at 6.10 Å and 2/3 at 6.33 Å, −18.0; parallel, 0. With each relaxed and with the full k-points, this state lies 22 meV per Mn below parallel spins. The list leaves out further states, from −2.4 up.", "By our own fit to the orders' energies, the Mn–Mn pairs at 3.65 Å favour opposed spins, yet this order has 1/3 of them parallel. So a non-collinear order, which this search leaves out, is likely to be lower.", "This order shifts atoms by up to 0.03 Å, which is averaged out in the structure above.", "Band gap (revPBE+D3): 2.17 eV, direct. That is in the zone of the magnetic cell, which is 4 times as large as the crystal's primitive cell and folds its bands."], "on_the_method": {"caveats": ["D3's coefficients for Mn aren't steady in this crystal. As its lengths go from 85% to 102%, their change moves D3's energy by 192 meV per atom, by the program s-dftd3. In our tests of HSE06+D3, crystals in which it moved by over 8 meV per atom typically came out 2% larger in volume than in r²SCAN+rVV10, and others 3% smaller. So this cell and its energy may be false.", "D3's coefficients change steeply with this crystal's size, which may have given it a false cell, energy, modulus or magnetic order."]}}, "run_times": {"this_calculation": ["The learned potential PET-OMat, first guess at the structure, which DFT may not use (3 atoms): 12 s on 4 vCPUs (AMD EPYC).", "revPBE+D3 single point, 12 runs (spin-polarised): from 2 s (3 atoms, 108 k-points) to 20 s (6 atoms, 128 k-points, light settings) on 4 vCPUs, summing to 99 s.", "revPBE+D3 relaxation, 4 runs (3 atoms, spin-polarised): from 6 s (675 k-points, 2 steps) to 30 s (108 k-points, 11 steps) on 4 vCPUs, summing to 61 s.", "revPBE+D3 relaxation, 3 runs (spin-polarised): from 18 s (12 atoms, 40 k-points, 9 steps) to 47 s (6 atoms, 432 k-points, 7 steps) on 16 vCPUs, summing to 96 s.", "revPBE+D3 single point with band energies, 3 runs (12 atoms, 216 k-points, spin-polarised): from 10 s (bands at 25 k-points) to 32 s (bands at 20 k-points) on 16 vCPUs, summing to 58 s.", "s-dftd3, D3 dispersion energies at several volumes (3 atoms): 1 s on 4 vCPUs (AMD EPYC).", "Together these used 53 vCPU-minutes."]}}